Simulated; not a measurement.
{"formula": "Ba3Tb2P4S16", "space_group": "Pbcn", "property": "relaxed structure and ground state", "method": {"name": "B3LYP", "program": "our DFT code", "in_general": "The crystal is relaxed with density functional theory in our DFT code, a plane-wave PAW code, using B3LYP, a hybrid functional that was fitted to molecules, with a fifth of exact exchange, with spin. DFT starts from a learned potential's guess (PET-MAD or PET-OMat) where that lies near the starting structure, and from the starting structure too where the guess goes far. A few collinear magnetic orders are tried wherever a moment survives, and the relaxation keeps the starting symmetry unless such an order lowers it. All this is at 0 K, for perfectly ordered crystals, without zero-point energy, spin–orbit coupling, a Hubbard U or long-range dispersion forces. Here r²SCAN relaxes each crystal first and searches its magnetic orders. B3LYP then relaxes it again on a coarser k-mesh, and its energy is corrected to the usual mesh by the change that r²SCAN shows between the two. In HSE06, where we tested it, that leaves an error of about 2 meV per atom in an insulator, and up to 20 in a metal. Where both functionals give a crystal no moments and a gap of over 0.15 eV, and r²SCAN shows that the coarser mesh displaces its structure, that is corrected in the same way.", "caveats": ["Holding 4f in the core can leave false steps in formation energy against La and Lu, which keep it in the valence. We haven't measured them in B3LYP. A frozen 4f shell overstates the lanthanides' contraction. In our r²SCAN tests against measured cells, insulators' volumes were typically 2% too large with Pr or Nd and 1 to 2% too small with Dy to Tm, against 0.5% too large with Y, La or Lu.", "Our PAW files hold the 4f electrons of Tb in the core, as those of a trivalent ion, so its 4f moments and levels are left out unless a method treats that shell by name."]}, "notes": ["Tb is calculated as trivalent, with its 4f electrons held in the core, so their moment and levels are left out. Its PAW file is pslibrary's, regenerated by Quantum ESPRESSO 7.5's atomic code with an added f projector that was set by agreement with VASP.", "Holding 4f in the core can leave false steps in formation energy against La and Lu, which keep it in the valence. We haven't measured them in B3LYP. A frozen 4f shell overstates the lanthanides' contraction. In our r²SCAN tests against measured cells, insulators' volumes were typically 2% too large with Pr or Nd and 1 to 2% too small with Dy to Tm, against 0.5% too large with Y, La or Lu."], "structure": {"cell": {"a": 19.793, "b": 10.6, "c": 13.009}, "sites": [["Ba", "4c", 0, 0.1128, 0.25], ["Ba", "8d", 0.2254, 0.2073, 0.5974], ["Tb", "8d", 0.073, 0.3734, 0.8869], ["P", "8d", 0.1018, 0.4944, 0.1407], ["P", "8d", 0.1309, 0.0676, 0.9487], ["S", "8d", 0.0184, 0.3884, 0.0991], ["S", "8d", 0.0338, 0.1223, 0.9135], ["S", "8d", 0.0682, 0.3251, 0.6696], ["S", "8d", 0.1479, 0.0716, 0.1058], ["S", "8d", 0.1489, 0.1063, 0.3903], ["S", "8d", 0.1496, 0.435, 0.2681], ["S", "8d", 0.1651, 0.4962, 0.5169], ["S", "8d", 0.1894, 0.2112, 0.8841]], "relaxed_in": "B3LYP", "starting_structure": "a measured one from the Crystallography Open Database", "before_relaxation": {"space_group": "Pbcn", "cell": {"a": 19.113, "b": 10.261, "c": 12.616}, "sites": [["Ba", "4c", 0, 0.1196, 0.25], ["Ba", "8d", 0.2278, 0.2111, 0.6112], ["Tb", "8d", 0.0736, 0.3715, 0.887], ["P", "8d", 0.1027, 0.4954, 0.1397], ["P", "8d", 0.1312, 0.0609, 0.9514], ["S", "8d", 0.0163, 0.3868, 0.1001], ["S", "8d", 0.0316, 0.1175, 0.9142], ["S", "8d", 0.0695, 0.3189, 0.6675], ["S", "8d", 0.1469, 0.0689, 0.1127], ["S", "8d", 0.1503, 0.1181, 0.3945], ["S", "8d", 0.1528, 0.4327, 0.2698], ["S", "8d", 0.1684, 0.4938, 0.5139], ["S", "8d", 0.1929, 0.2058, 0.8854]]}}, "values": {"volume_Å3_per_atom": 27.29, "density_g_per_cm3": 3.33, "formation_energy_eV_per_atom": -1.341, "band_gap_eV": 3.83, "least_direct_gap_eV": 3.85, "magnetic_order_without_4f_moments": "none"}, "measured": ["The calculation began from the structure of COD 4000674 (Klawitter et al., Chemistry of Materials, 2005, doi:10.1021/cm051860n)."], "notes_on_the_results": {"notes": ["Relaxed Ba₃Tb₂P₄S₁₆: space group Pbcn, 100 atoms in the primitive cell, 27.29 Å³ per atom, 3.33 g/cm³", "Neighbours: Ba1 has 8 S at 3.34 to 3.54 Å [distorted BaS₈ cube]. Ba2 has 9 S at 3.27 to 3.80 Å. Tb has 8 S at 2.79 to 3.11 Å. P1 and P2 have 4 S at 2.01 to 2.09 Å. S1 and S3 have 1 P at 2.06 to 2.07 Å, 2 Tb at 2.87 to 3.11 Å and 1 Ba at 3.48 to 3.54 Å. S2 and S6 have 1 P at 2.01 to 2.06 Å, 1 Tb at 2.79 to 2.97 Å and 1 Ba at 3.34 to 3.65 Å. S4 has 1 P at 2.07 Å and 3 Ba (1 at 3.33, 1 at 3.43 and 1 at 3.50 Å). S5 has 1 P at 2.03 Å and 2 Ba at 3.27 and 3.47 Å. S7 has 1 P at 2.04 Å, 1 Tb at 2.84 Å and 2 Ba at 3.29 and 3.45 Å. S8 has 1 P at 2.09 Å, 1 Tb at 2.87 Å and 2 Ba at 3.36 and 3.80 Å. The shortest Ba–P distance is 3.97 Å.", "Formation energy: −1.341 eV per atom, from bcc Ba (space group Im-3m), hcp Tb (space group P6_3/mmc, with weak ferromagnetic 5d moments in B3LYP), black P (space group Cmce; measured enthalpies usually start from red P or else from white P, which lies higher) and orthorhombic S₈ (space group Fddd).", "Magnetism: no moments. Tb's 4f moment is left out, since its 4f electrons are held in the core.", "r²SCAN had relaxed the crystal to 25.43 Å³ per atom.", "Band gap (B3LYP): 3.83 eV, indirect, from Γ to a point near k = (0, 0.38, 0.27). At their nearest, the two edges' k-points lie 0.26 Å⁻¹ apart. The least direct gap is 3.85 eV, at a point near k = (0, 0, 0.17). On this structure r²SCAN's gap is 2.78 eV, and its least direct gap is 2.79 eV. Here k is in the reciprocal axes of the conventional cell."]}, "run_times": {"this_calculation": ["The learned potential PET-OMat, first guess at the structure, which DFT may not use (100 atoms): 12 s on 4 vCPUs (Intel Xeon).", "Our DFT code, r²SCAN single point, 4 runs (100 atoms): from 23 s (2 k-points) to 62 s (18 k-points) on 16 vCPUs, summing to 2.8 min.", "Our DFT code, r²SCAN relaxation (100 atoms, 4 k-points, 6 steps): 55 s on 16 vCPUs (Intel Xeon).", "Our DFT code, B3LYP relaxation (100 atoms, 2 k-points, 10 steps): 9.7 h on 32 vCPUs (Intel Xeon).", "Our DFT code, r²SCAN single point with band energies, 3 runs (100 atoms, 4 k-points): from 89 s (bands at 10 k-points) to 2.2 min (bands at 19 k-points) on 16 vCPUs (Intel Xeon), summing to 5.5 min.", "Our DFT code, B3LYP single point with band energies (100 atoms, 2 k-points, bands at 2 k-points): 3.2 h on 32 vCPUs (Intel Xeon).", "Together these used 418 vCPU-hours."]}}